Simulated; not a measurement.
{"formula": "Cr2N", "space_group": "P-31m", "property": "plasma frequency and Fermi velocity", "method": {"name": "r²SCAN", "program": "The DFT code and BoltzTraP2 26.3.1", "known_error": "In our tests on 28 metals, its plasma frequencies missed the measured ones by 13% in the median and were mostly too high, most of all in the magnets Fe and FeSn, at 1.7 and 2.6 times the measured."}, "notes": ["BoltzTraP2 interpolated the bands from 860 irreducible k-points. The sums over the Fermi surface are at 300 K, without spin–orbit coupling, averaged over magnetic domains. The plasma frequency is Drude's, unscreened. All electrons are taken to have one mean free path λ, which isn't calculated. Correlations that make electrons heavier are left out.", "These are the figures of the magnetic order that is given, and can change much with that order.", "The remaining notes are on the crystal's structure and ground state.", "A real form can lie above another if it is made at high pressure or temperature. DFT can also misrank two forms, as r²SCAN puts rutile above anatase, and hcp Co above bcc.", "r²SCAN can give a metal moments that are too large, or that the real one lacks, and can choose the wrong order.", "r²SCAN puts the magnetic metals Cr, Fe and Co too low in energy beside many of their compounds, so this crystal's energy above the hull may be too high."], "caution": "The crystal's structure or ground state is in some doubt; see the notes after the results.", "values": {"plasma_frequency_eV": 2.27, "rms_fermi_velocity_1e5_m_per_s": 2.21, "resistivity_times_mean_free_path_1e-16_ohm_m2": 23.0, "lowest_plasma_frequency_eV": 2.11, "highest_plasma_frequency_eV": 2.56, "resistivity_times_mean_free_path_along_best_axis_1e-16_ohm_m2": 18.3, "resistivity_times_mean_free_path_along_worst_axis_1e-16_ohm_m2": 26.4}, "structure": {"cell": {"a": 4.852, "c": 4.534}, "sites": [["Cr", "6k", 0.3352, 0, 0.2455], ["N", "1a", 0, 0, 0], ["N", "2d", "1/3", "2/3", 0.5]], "relaxed_in": "r²SCAN", "starting_structure": "a measured one from the Crystallography Open Database"}, "ground_state": {"method": "r²SCAN", "program": "dft", "energy_above_hull_meV_per_atom": 138, "magnetic_order": "antiferromagnetic"}, "notes_on_the_results": {"notes": ["The plasma frequency is 2.11 eV in the ab plane and 2.56 along c, with a root mean square of 2.27.", "The resistivity times λ is 26.4 × 10⁻¹⁶ Ω m² in the ab plane and 18.3 along c, with a harmonic mean of 23.0.", "The remaining notes are on the crystal's structure and ground state.", "Another structure of this formula, one built by analogy with a form of Mn₂N, in space group Pbcn, lies 11 meV per atom below the crystal.", "In its magnetic order, a distortion strains the crystal by up to 1.1% and shifts atoms by up to 0.08 Å, which is averaged out in the structure that is given."]}, "run_times": {"this_property": ["r²SCAN single point with band energies, 6 runs (18 atoms, 480 k-points, spin-polarised): from 48 s (bands at 320 k-points) to 1.9 min (bands at 430 k-points) on 16 vCPUs, summing to 7.5 min.", "BoltzTraP2, band interpolation and Boltzmann transport, 3 runs (18 atoms): from 5 s (14 bands, 125 irreducible k-points) to 6 s (16 bands, 860 irreducible k-points) on 4 vCPUs (AMD EPYC), summing to 17 s.", "Together these used 2.0 vCPU-hours."]}}